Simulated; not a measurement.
{"formula": "BaCl2", "space_group": "Fm-3m", "property": "Seebeck coefficient against doping and temperature", "of": {"carriers": "electrons"}, "method": {"name": "Boltzmann equation at a constant relaxation time, on HSE06's bands with spin–orbit coupling, as our own script fitted them to its levels and r²SCAN's", "program": "The DFT code and BoltzTraP2 26.3.1", "known_error": "In our only tests with gaps over 1 eV in r²SCAN, on three oxides and TiCoSb, whose gaps reach 2.2 eV, it fell short of all 14 measured coefficients, typically by a third."}, "notes": ["BoltzTraP2 interpolated the bands from 125 k-points that symmetry leaves distinct, and misses further points near the edges by about 2 meV.", "Each mass is that of one parabolic band with as many electrons and the same conductivity or Seebeck coefficient.", "While one sign of carrier conducts, the coefficient depends on how the relaxation time changes with energy, and not on its length. The second set of values has scattering in proportion to the density of states, which in doped crystals missed measurements by more, nearly always falling short, and sometimes had the wrong sign.", "The highest power factor is sought among the dopings of 10¹⁷ to 10²¹ per cm³ that give the coefficient the carriers' own sign, and leave the Fermi level within 0.5 eV of the gap.", "Doping only moves the Fermi level in the static crystal's bands, which is crude at 10²¹ per cm³. Phonon drag and polarons are left out, and whether the crystal can be so doped or so heated isn't calculated.", "The remaining notes are on the crystal's structure and ground state.", "A real form can lie above another if it is made at high pressure or temperature. DFT can also misrank two forms, as r²SCAN puts rutile above anatase, and hcp Co above bcc.", "The gap of a halide in r²SCAN+rVV10 is typically 25 to 35% too narrow, by our tests."], "values": {"net_doping_per_cm3": [1e+18, 1e+19, 1e+20, 1e+21], "seebeck_coefficient_microvolt_per_K": {"300 K": [-567, -372, -192, -63], "600 K": [-673, -475, -282, -116], "900 K": [-731, -533, -337, -156]}, "seebeck_coefficient_with_scattering_by_density_of_states_microvolt_per_K": {"300 K": [-433, -246, -114, -28], "600 K": [-580, -384, -202, -58], "900 K": [-650, -452, -259, -89]}, "conductivity_over_relaxation_time_1e18_per_ohm_m_s": {"300 K": [0.036, 0.36, 3.4, 28], "600 K": [0.031, 0.31, 3.0, 26], "900 K": [0.026, 0.26, 2.6, 23]}, "fermi_level_above_the_conduction_band_bottom_eV": {"300 K": [-0.09, -0.03, 0.04, 0.18], "600 K": [-0.26, -0.14, -0.01, 0.16], "900 K": [-0.46, -0.28, -0.09, 0.12]}, "conductivity_mass_in_electron_masses": {"300 K": [0.77, 0.78, 0.83, 1.0], "600 K": [0.92, 0.92, 0.94, 1.1], "900 K": [1.1, 1.1, 1.1, 1.2]}, "seebeck_mass_in_electron_masses": {"300 K": [1.8, 1.8, 1.9, 2.1], "600 K": [2.0, 2.0, 2.0, 2.1], "900 K": [2.1, 2.1, 2.1, 2.2]}, "highest_power_factor_over_relaxation_time_1e10_W_per_m_K2_s": {"300 K": 14, "600 K": 36, "900 K": 55}, "doping_at_that_power_factor_per_cm3": {"300 K": 3e+20, "600 K": 6e+20, "900 K": 9e+20}, "seebeck_coefficient_at_that_power_factor_microvolt_per_K": {"300 K": -128, "600 K": -144, "900 K": -162}, "gap_of_these_bands_eV": 6.91}, "structure": {"cell": {"a": 7.291}, "sites": [["Ba", "4a", 0, 0, 0], ["Cl", "8c", 0.25, 0.25, 0.25]], "relaxed_in": "r²SCAN+rVV10", "starting_structure": "a measured one from the Crystallography Open Database"}, "ground_state": {"method": "r²SCAN+rVV10", "program": "dft", "energy_above_hull_meV_per_atom": 15, "magnetic_order": "none"}, "notes_on_the_results": {"notes": ["The bands are r²SCAN's, corrected by a fit to HSE06's own levels at 56 k-points. Near the edges the fit misses a point that is left out of it by about 1 meV, on average.", "The bands have a gap of 6.91 eV, against a gap of 6.10 eV in r²SCAN with spin–orbit coupling.", "Within 0.3 eV of their bottom, the conduction bands have minima at Γ (one valley) and at X (3 valleys, 0.02 eV higher). Valleys with a barrier of under 15 meV between them count as one.", "The remaining notes are on the crystal's structure and ground state.", "The crystal lies 15 meV per atom above another structure of this formula, a measured one (COD 1528836) in space group Pnma."]}, "run_times": {"this_property": ["r²SCAN single point, 2 runs (3 atoms): 5 s (5×5×5 k-mesh) and 5 s (7×7×7 k-mesh) on 4 vCPUs (AMD EPYC).", "r²SCAN single point with band energies, 2 runs (3 atoms, 5×5×5 k-mesh): 4 s (bands at 3 k-points) and 6 s (bands at 31 k-points) on 4 vCPUs (AMD EPYC).", "r²SCAN+SOC single point with band energies, 5 runs (3 atoms, 5×5×5 k-mesh): from 8 s (bands at 8 k-points) to 23 s (bands at 96 k-points) on 4 vCPUs (AMD EPYC), summing to 66 s.", "Gaussian-process model of a hybrid's correction to the bands, 3 runs: 1 to 2 s each on 4 vCPUs (AMD EPYC), summing to 5 s.", "HSE06+SOC single point with band energies, 2 runs (3 atoms, 4×4×4 k-mesh, light settings): 15 s (bands at 28 k-points) and 21 s (bands at 20 k-points) on 16 vCPUs (AMD EPYC).", "BoltzTraP2, band interpolation and Boltzmann transport (3 atoms, 7 bands, 125 irreducible k-points): 6 s on 4 vCPUs (AMD EPYC).", "BoltzTraP2, band interpolation and search for valleys (3 atoms, 7 bands, 125 irreducible k-points): 3 s on 4 vCPUs (AMD EPYC).", "Together these used 16 vCPU-minutes."]}}